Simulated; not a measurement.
{"formula": "Cs3Ce3ThTe8", "space_group": "R-3m", "property": "effective masses", "method": {"name": "r²SCAN+rVV10 without spin–orbit coupling or phonons, as the bare bands' conductivity masses, averaged over each edge's carriers at 300 K", "program": "The DFT code and BoltzTraP2 26.3.1"}, "notes": ["A carrier's mass is the harmonic mean over directions.", "The distance to the next band is the least at one k-point, among the states within 0.1 eV of the edge.", "A density-of-states mass is that of one band with both spins which would hold as many carriers.", "The moments are held in their order, which a real crystal may have lost at 300 K. Another order, even of nearly the same energy, can halve or double a heavy mass.", "Values are capped at 50 mₑ. A heavier mass is only rough, and the interpolation's noise can make it far too light.", "In reality an actinide's 5f bands are much changed by spin–orbit coupling and by correlation, which are left out, so the figures for any edge that is made of them are only a rough guide.", "Coordinates of k are in the reciprocal axes of the conventional cell.", "The remaining notes are on the crystal's structure and ground state.", "r²SCAN leaves the 4f electron of trivalent Ce at the Fermi level, which can make an insulator a metal. A partly filled 4f shell has several states in r²SCAN, and a calculation can end in one that is up to 0.1 eV per atom above the lowest.", "r²SCAN+rVV10 can choose the wrong magnetic order, or give one to a crystal that really has none."], "caution": "Some of these results are doubtful; see the notes after them.", "structure": {"cell": {"a": 9.251, "c": 26.944}, "sites": [["Cs", "9d", 0.5, 0, 0.5], ["Ce", "9e", 0.5, 0, 0], ["Th", "3a", 0, 0, 0], ["Te", "6c", 0, 0, 0.268], ["Te", "18h", 0.164, 0.836, 0.0647]], "relaxed_in": "r²SCAN+rVV10", "starting_structure": "a calculated one from the Alexandria database"}, "values": {"electron_mass_mₑ": "over 50", "electron_masses_by_direction_mₑ": {"in the ab plane": 40, "along c": "over 50"}, "electron_density_of_states_mass_mₑ": 14, "effective_density_of_conduction_states_at_300_K_per_cm3": 1.3e+21, "conduction_bottom_at": "Γ", "distance_to_the_next_conduction_band_of_its_spin_eV": 0.0, "distance_to_the_conduction_bottom_of_the_other_spin_eV": 0.1, "hole_mass_mₑ": "over 50", "hole_masses_by_direction_mₑ": {"in the ab plane": "over 50", "along c": "over 50"}, "hole_density_of_states_mass_mₑ": 22, "effective_density_of_valence_states_at_300_K_per_cm3": 2.6e+21, "valence_top_at": "zone-boundary point k = (0, 0.5, 1)", "distance_to_the_next_valence_band_of_its_spin_eV": 0.0, "distance_to_the_valence_top_of_the_other_spin_eV": 0.85}, "ground_state": {"method": "r²SCAN+rVV10", "program": "dft", "energy_above_hull_meV_per_atom": 10, "magnetic_order": "ferromagnetic", "kind_of_order_is_decided_in_this_method": false}, "notes_on_the_results": {"notes": ["Electrons, whose edge lies at Γ: 40.3 mₑ in the ab plane and 120 along c, with a harmonic mean of 52. Their density-of-states mass, that of one band with both spins which would hold as many carriers as all their valleys do, is 14.1 mₑ. At the edge's own wavevector, the next band of its spin lies 0.05 eV higher. Among the states within 0.1 eV of the edge, that vertical distance falls to zero. The other spin's edge lies about 0.10 eV higher.", "The valence band comes within 0.02 eV of its top at Γ too.", "Holes, whose edge lies at the zone-boundary point k = (0, 0.5, 1): 220 mₑ in the ab plane and 17000 along c, with a harmonic mean of 330. Their band comes within 0.02 eV of that edge at Γ, where the gap counts as direct. Their density-of-states mass, that of one band with both spins which would hold as many carriers as all their valleys do, is 22.0 mₑ. At the edge's own wavevector, the next band of its spin lies 0.02 eV lower. Among the states within 0.1 eV of the edge, that vertical distance falls to zero. The other spin's edge lies about 0.85 eV lower.", "HSE06 puts the valence top at Γ, so the holes' masses may differ from these.", "The gap of these bands, 0.97 eV, is well under HSE06's, 2.10, so their edges may be other states than the real ones, or have other shapes.", "The conduction band may be cerium's 4f, which r²SCAN misplaces.", "A check of the slopes at some points suggests that the interpolation makes the electrons about 11% too heavy.", "The remaining notes are on the crystal's structure and ground state.", "The magnetic order is undecided, since the lowest states are too close to rank with confidence.", "The magnetic order is in doubt, since the runs that ranked the orders may have filled the orbitals differently.", "Beside the open 4f shell of trivalent Ce, the gap in r²SCAN+rVV10 usually opens at the 4f levels, and one of this size was typically a third of HSE06's in our tests."], "on_the_method": {"known_error": "We have no test on magnets or on bands as narrow as its electrons' and holes', whose masses depend strongly on the functional, and whose real carriers often hop as small polarons."}}, "run_times": {"this_property": ["r²SCAN+rVV10 single point with band energies, 6 runs (15 atoms, 4×4×4 k-mesh, spin-polarised): from 1.8 min (bands at 16 k-points) to 3.1 min (bands at 320 k-points) on 16 vCPUs, summing to 14 min.", "BoltzTraP2, band interpolation and Boltzmann transport (15 atoms, 18 bands, 129 irreducible k-points): 5 s on 4 vCPUs (AMD EPYC).", "Together these used 3.8 vCPU-hours."]}}